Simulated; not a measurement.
{"formula": "La2CoAgIn", "space_group": "P4/mmm", "property": "orbital make-up of the electronic states", "method": {"name": "r²SCAN, with Löwdin's projections of the states", "program": "our DFT code", "known_error": "In our tests on 61 crystals, our DFT code and VASP agreed within 0.05 eV on a centre and 1 point on a share nine times in ten, but another choice of orbitals often changes a share by 10 to 60% of itself, and typically moves a centre by 0.1 eV, or by 0.3 for an early metal's d and 0.7 for a metal's p."}, "notes": ["Our DFT code projects the states on free atoms' orbitals, made orthogonal by Löwdin's method, and our own script averages over energy, so counts and shares are approximate.", "A shell's centre is the mean energy of the middle 80% of its filled states, over all its element's atoms, and its marks are the means around their 10% and 90% points. Its count includes its share of the bonds, so a formally empty shell has one too.", "Energies are from the Fermi level, and states are counted down to −12 eV, or −17 for La 5d, In 5s and In 5p. A shell may have gaps between its marks, so its centre is a mean and needn't be a level. Weight in a distant band can pull a mark far out, and the centre too.", "Densities of states are of both spins, and are converged to about 5%, except beside narrow peaks and in dips. Those at the Fermi level are averaged over about 0.1 eV, so beside a steep edge they take in its tail.", "The rest of the states lies in shells that aren't named, such as most elements' outer s, or in no orbital, as between the atoms. Most metals' empty p shells aren't projected on, so their neighbours' counts and shares take in part of that weight.", "The d shell of La is wide enough to take in part of the neighbours' states, so its weight in the filled states and at the Fermi level can be too high.", "The f shell of La is empty in the free atom, so its count is mixed in from other states, and its weight in the filled states and at the Fermi level depends much on the projection.", "These states are calculated without spin–orbit coupling, which would split In 5p.", "The remaining notes are on the crystal's structure and ground state.", "r²SCAN puts the magnetic metals Cr, Fe and Co too low in energy beside many of their compounds, so one that has been made can seem unstable, most of all where that element is among its competing phases."], "structure": {"cell": {"a": 5.225, "c": 4.927}, "sites": [["La", "2e", 0, 0.5, 0.5], ["Co", "1b", 0, 0, 0.5], ["Ag", "1c", 0.5, 0.5, 0], ["In", "1a", 0, 0, 0]], "relaxed_in": "r²SCAN", "starting_structure": "a calculated one from the Alexandria database"}, "values": {"filled_shells": {"La 5d": {"electrons_per_atom": 2.2, "centre_eV": -2.22, "lower_mark_eV": -4.6, "upper_mark_eV": -0.3}, "La 4f": {"electrons_per_atom": 0.2, "centre_eV": -1.65, "lower_mark_eV": -3.0, "upper_mark_eV": -0.4}, "Co 3d": {"electrons_per_atom": 8.0, "centre_eV": -2.25, "lower_mark_eV": -2.9, "upper_mark_eV": -1.4}, "Ag 4d": {"electrons_per_atom": 9.8, "centre_eV": -4.61, "lower_mark_eV": -4.7, "upper_mark_eV": -4.5}, "In 5s": {"electrons_per_atom": 1.2, "centre_eV": -6.0, "lower_mark_eV": -6.6, "upper_mark_eV": -3.5}, "In 5p": {"electrons_per_atom": 2.2, "centre_eV": -2.14, "lower_mark_eV": -3.6, "upper_mark_eV": -0.4}}, "states_at_the_fermi_level_per_eV_per_atom": 0.82, "mean_states_per_eV_per_atom_in_ranges_from_the_fermi_level": {"−1.5 to 0 eV": 0.53, "−0.3 to 0 eV": 0.53, "0 to 0.3 eV": 1.17, "0 to 1.5 eV": 0.89}, "shares_at_the_fermi_level_percent": {"La 5d": 46, "In 5p": 22, "Co 3d": 16, "La 4f": 4, "Ag 4d": 1, "the rest": 10}, "states_at_the_fermi_level_per_eV_per_atom_of_its_element": {"La 5d": 0.94, "La 4f": 0.084, "Co 3d": 0.64, "Ag 4d": 0.034, "In 5s": 0.009, "In 5p": 0.91}}, "ground_state": {"method": "r²SCAN", "program": "our DFT code", "energy_above_hull_meV_per_atom": 168, "magnetic_order": "none"}, "notes_on_the_results": {"notes": ["Within 1.5 eV of the Fermi level the density of states, per eV and atom and averaged over about 0.1 eV, is highest (1.21) at +0.20 eV. Within 1.5 eV of the Fermi level it is lowest (0.33) at −1.00 eV."]}, "run_times": {"this_property": ["Our DFT code, r²SCAN single point with density of states (5 atoms, 7×7×7 k-mesh, 13×13×13 k-mesh for the density of states): 43 s on 4 vCPUs (Intel Xeon)."]}}